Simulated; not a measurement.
{"formula": "TlHgFeF6", "space_group": "P-31c", "property": "magnetic ground state among collinear orders", "method": {"name": "r²SCAN+U (U = 2.5 eV on Fe)", "program": "dft", "known_error": "On oxides and halides with a U in our tests, it told rightly whether a magnet has a net moment or is an antiferromagnet in 158 of 184, missed measured ordered moments by 0.3 μB on average, and gave an order to 10 of 11 that really have none. Its competing phases and elements may have used any of our builds. Put on one zero, their energies agreed within 0.13 meV per atom in nine of ten, but about one magnetic run in fifty ended in another state."}, "notes": ["The moments are spins alone, and a site's is that within a sphere whose radius is about 0.4 of its atom's shortest bond.", "The values with spin–orbit coupling rest on a further run, with no atom moved and the spins started along c. All the others leave it out.", "In our tests on five chlorides and bromides, the gap in r²SCAN with a U was up to 1.5 eV too narrow. We have tested no fluoride, whose gap may be several eV too narrow.", "The nearest spins form triangles, whose three spins can't all be opposed. So a non-collinear order, which this search leaves out, may be lower."], "caution": "Some of these results are doubtful; see the notes after them.", "structure": {"cell": {"a": 5.812, "c": 11.1}, "sites": [["Tl", "2b", 0, 0, 0], ["Hg", "2c", "1/3", "2/3", 0.25], ["Fe", "2d", "2/3", "1/3", 0.25], ["F", "12i", 0.046, 0.4016, 0.651]], "relaxed_in": "r²SCAN+U (U = 2.5 eV on Fe)", "starting_structure": "a calculated one from the Alexandria database"}, "values": {"magnetic_order": "antiferromagnetic", "kind_of_order_is_decided_in_this_method": true, "net_moment_μB_per_formula_unit": 0.0, "site_moments_μB": {"Fe": [4.09, -4.09], "F": [0.09, -0.09]}, "with_spin_orbit": {"sizes_of_spin_moments_μB": {"Fe": 4.09}}, "without_it_on_the_same_k_points": {"sizes_of_spin_moments_μB": {"Fe": 4.09}}, "list_of_orders": [{"order": "the ground state's order (spins opposed in 2/3 of the Fe–Fe pairs at 5.81 Å and 1/3 at 6.49 Å)", "energy_meV_per_magnetic_atom": -0.8}, {"order": "spins opposed in 2/3 of the Fe–Fe pairs at 5.81 Å and half at 6.49 Å", "energy_meV_per_magnetic_atom": -0.6}, {"order": "spins opposed in none of the Fe–Fe pairs at 5.81 Å and all at 6.49 Å", "energy_meV_per_magnetic_atom": -0.5}, {"order": "spins opposed in 2/3 of the Fe–Fe pairs at 5.81 Å and 2/3 at 6.49 Å", "energy_meV_per_magnetic_atom": -0.4}, {"order": "parallel spins", "energy_meV_per_magnetic_atom": 0}]}, "ground_state": {"method": "r²SCAN+U", "program": "dft", "energy_above_hull_meV_per_atom": 46}, "notes_on_the_results": {"notes": ["By their coarse meshes of k-points, the list's energies can be several meV off.", "The lowest orders that were compared lie within 1 meV per magnetic atom of each other, so in this method the crystal would order only below about 10 K, if at all, unless other pairs of spins couple more strongly.", "Spins are opposed in 2/3 of the Fe–Fe pairs at 5.81 Å and in 1/3 at 6.49 Å. The spins form (100) layers 1.7 to 3.4 Å apart, two up and two down.", "This is the lowest state found from seven collinear starts. The list's distances and energies, per Fe, are from rougher runs with fewer k-points, on the structure relaxed from parallel spins. With the full k-points, and relaxed only where that promised a gain, this state lies 0.8 meV per Fe below parallel spins. Relaxing this order promised next to no gain, so its structure is the one to which the parallel start relaxed. The list leaves out further states, from −0.3 up."]}}